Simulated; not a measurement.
{"formula": "Ca15NiIr4O24", "space_group": "C2", "property": "orbital make-up of the electronic states", "method": {"name": "r²SCAN+U (U = 2.4 eV on Ni), with Löwdin's projections of the states", "program": "our DFT code", "known_error": "In our tests on eleven compounds of Cr to Ni, VASP's U, which acts on other orbitals than our DFT code's, gave the d states 1 to 9 points more of the valence edge, in one made the lowest empty state another band's, and moved the d states' centre up by up to 0.4 eV and the anion's p down by up to 0.6 in the five where those were compared, while another choice of orbitals often changes a share by 10 to 60% of itself."}, "notes": ["Our DFT code projects the states on free atoms' orbitals, made orthogonal by Löwdin's method, and our own script averages over energy, so counts and shares are approximate.", "A shell's centre is the mean energy of the middle 80% of its filled states, over all its element's atoms, and its marks are the means around their 10% and 90% points. Its count includes its share of the bonds, so a formally empty shell has one too.", "What a shell has below the lowest energy that is counted, as in the 2s bands of N, O and F, is left out, so its count can be short.", "Energies are from the Fermi level, and states are counted down to −12 eV. A shell may have gaps between its marks, so its centre is a mean and needn't be a level. Weight in a distant band can pull a mark far out, and the centre too.", "The U lowers the filled states of the shell that it acts on and raises the empty ones, so these figures depend on its size.", "Densities of states are of both spins, and are converged to about 5%, except beside narrow peaks and in dips. Those at the Fermi level are averaged over about 0.1 eV, so beside a steep edge they take in its tail.", "The rest of the states lies in shells that aren't named, such as most elements' outer s, or in no orbital, as between the atoms. Most metals' empty p shells aren't projected on, so their neighbours' counts and shares take in part of that weight.", "The empty d shell of Ca is projected on for the shares, and not for the counts.", "The d shell of Ca is wide enough to take in part of the neighbours' states, so its weight at the Fermi level can be too high.", "These states are calculated without spin–orbit coupling, which would split Ir 5d.", "The remaining notes are on the crystal's structure and ground state.", "The ground state's band edges weren't searched for again with spin–orbit coupling, so its gap with that may be too wide. The ground state's two gaps alone don't show whether spin–orbit coupling has inverted the bands.", "The magnetic orders were compared without spin–orbit coupling, which is strong on Ir, and can change which is lowest.", "r²SCAN+U can choose the wrong magnetic order, or give one to a crystal that really has none."], "caution": "The crystal's structure or ground state is in some doubt; see the notes after the results.", "structure": {"cell": {"a": 9.133, "b": 9.336, "c": 12.966, "beta": 91.13}, "sites": [["Ca", "2a", 0, 0, 0], ["Ca", "2a", 0, 0.3634, 0], ["Ca", "2b", 0, 0.3566, 0.5], ["Ca", "4c", 0.0026, 0.4993, 0.25], ["Ca", "4c", 0.0015, 0.1371, 0.255], ["Ca", "4c", 0.1766, 0.8239, 0.3227], ["Ca", "4c", 0.1801, 0.6824, 0.0703], ["Ca", "4c", 0.1821, 0.6831, 0.567], ["Ca", "4c", 0.1815, 0.8175, 0.8189], ["Ni", "2b", 0, 1.0046, 0.5], ["Ir", "4c", 0.2485, 0.0011, 0.6232], ["Ir", "4c", 0.2501, 0.5006, 0.874], ["O", "4c", 0.0606, 0.8944, 0.638], ["O", "4c", 0.0623, 0.8892, 0.1568], ["O", "4c", 0.0665, 0.6134, 0.4018], ["O", "4c", 0.064, 0.6129, 0.9026], ["O", "4c", 0.1216, 0.1695, 0.5812], ["O", "4c", 0.1316, 0.3249, 0.8364], ["O", "4c", 0.1311, 0.1761, 0.0879], ["O", "4c", 0.1313, 0.3238, 0.3382], ["O", "4c", 0.2331, 0.9428, 0.4756], ["O", "4c", 0.24, 0.5659, 0.7271], ["O", "4c", 0.2418, 0.9355, 0.9781], ["O", "4c", 0.2459, 0.5611, 0.2276]], "relaxed_in": "r²SCAN+U (U = 2.4 eV on Ni)", "starting_structure": "a calculated one from the Materials Project"}, "values": {"filled_shells": {"Ni 3d": {"electrons_per_atom": 8.2, "centre_eV": -4.38, "lower_mark_eV": -6.5, "upper_mark_eV": -2.3}, "Ir 5d": {"electrons_per_atom": 6.7, "centre_eV": -3.8, "lower_mark_eV": -6.3, "upper_mark_eV": -0.3}, "O 2p": {"electrons_per_atom": 5.2, "centre_eV": -3.71, "lower_mark_eV": -6.1, "upper_mark_eV": -1.8}}, "states_at_the_fermi_level_per_eV_per_atom": 0.19, "mean_states_per_eV_per_atom_in_ranges_from_the_fermi_level": {"−1.5 to 0 eV": 0.3, "−0.3 to 0 eV": 0.28, "0 to 0.3 eV": 0.24, "0 to 1.5 eV": 0.061}, "shares_at_the_fermi_level_percent": {"Ir 5d": 56, "O 2p": 38, "Ca 3d": 4, "the rest": 3}, "states_at_the_fermi_level_per_eV_per_atom_of_its_element": {"Ca 3d": 0.022, "Ni 3d": 0.019, "Ir 5d": 1.18, "O 2p": 0.13}}, "ground_state": {"method": "r²SCAN+U", "program": "our DFT code", "energy_above_hull_meV_per_atom": 42, "magnetic_order": "ferrimagnetic", "kind_of_order_is_decided_in_this_method": false}, "notes_on_the_results": {"notes": ["Within 1.5 eV of the Fermi level the density of states, per eV and atom and averaged over about 0.1 eV, is highest (0.59) at −0.45 eV. It stays above half of that from −1.03 to −0.18 eV. Within 1.5 eV of the Fermi level it is lowest (0.000) at +1.15 eV.", "The remaining notes are on the crystal's structure and ground state.", "The magnetic order is undecided, since the lowest states are too close to rank with confidence.", "The electrons with a U may settle in several states, and this is the lowest that a search found in this cell.", "The crystal comes out as a metal with its U, which suits insulators: a U favours moments, and an order of charges or orbitals that would open a gap can be missed."]}, "run_times": {"this_property": ["Our DFT code, r²SCAN+U single point with density of states, 2 runs (44 atoms, 108 k-points, 500-point k-mesh for the density of states, spin-polarised): 21 to 22 min each on 16 vCPUs (Intel Xeon).", "Of these, the runs added for the analysis of the shells (methods run: r²SCAN+U) used 5.9 vCPU-hours.", "Of these, the runs added for the analysis of the Fermi level (methods run: r²SCAN+U) used 5.5 vCPU-hours.", "A calculation may also rest on runs that weren't added for it."]}}